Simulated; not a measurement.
{"formula": "CuInS2", "space_group": "P-4m2", "property": "point defect", "of": {"defect": "Dy on In's site"}, "method": {"name": "r²SCAN supercell at one k-point, searched from several starting structures in PBEsol, corrected for its size, and set against HSE06's band edges, with the energies of the states that are stable or nearly so from a larger supercell of 96 atoms, with the 4f electrons of Dy held in the core, as many as Dy³⁺ has", "program": "VASP 6.6.1, with our DFT code for the band edges and the permittivity, and pydefect 0.10.1 for the correction", "known_error": "This sort of defect wasn't checked systematically, but donors' levels deeper than 0.1 eV were 0.4 eV from measured ones on average, and anion vacancies' 0.6 eV; any level at which the 4f shell of Dy gains or loses an electron is missing, and so is any charge that needs one; formation energies were 0.5 eV off for Schottky and Frenkel pairs, nearly all in halides, and a like calculation of neutral oxygen vacancies was 0.8 eV off; those tests had no larger supercell."}, "notes": ["Charges from +2 to −2 were calculated, in a supercell of 48 atoms whose images lie 10.4 Å apart. There, at one mean-value k-point, away from Γ, VASP relaxed 15 defect structures with PBEsol, and then, with r²SCAN, the best at each charge that the defect held. A relaxation stops, often at its first step in the second functional, once it is predicted to gain under 4 meV more in the first or 8 meV in the second, and that gain is counted. One that runs out of steps may have up to 50 meV left. The size correction (after Kumagai and Oba) uses a static permittivity of 11.7 to 12.3 by axis. Across a direct gap of only 0.32 eV that permittivity may be too large, and so the correction too small.", "The 4f electrons of Dy are held in the core, so any band edge, level or trapping that they would bring is left out.", "An electron that might trap itself beside it wasn't sought. Only the nearest neighbours are listed, so longer bonds may be left out.", "The remaining notes are on the crystal's structure and ground state.", "r²SCAN puts Cu's and Ag's filled d levels too high, so such a compound's gap is typically 0.6 to 1.1 eV too narrow, and can close."], "caution": "Some of these results are doubtful; see the notes after them.", "values": {"host_band_gap_eV": 1.12, "stable_charges": [0], "transition_levels": [], "formation_energy_with_fermi_level_at_valence_band_top_eV": {"0": 0.93}, "formation_energy_with_fermi_level_in_mid_gap_eV": 0.93, "growth_for_these_energies": {"favours_the_defect": "most", "chemical_potentials_from_elements_at_0_K_eV": {"Dy": -4.75, "In": -0.87}, "in_equilibrium_with": ["solid DyCuS₂ from the Materials Project"]}}, "structure": {"cell": {"a": 3.932, "c": 5.49}, "sites": [["Cu", "1a", 0, 0, 0], ["In", "1c", 0.5, 0.5, 0.5], ["S", "2g", 0, 0.5, 0.2222]], "relaxed_in": "r²SCAN", "starting_structure": "a calculated one from the Open Quantum Materials Database"}, "ground_state": {"method": "r²SCAN", "program": "our DFT code", "energy_above_hull_meV_per_atom": 0, "magnetic_order": "none"}, "notes_on_the_results": {"notes": ["Aligned by the mean electrostatic potential, HSE06's valence-band top lies 0.68 eV below r²SCAN's, and its conduction-band bottom 0.10 eV above r²SCAN's, whose gap is 0.34 eV with the supercell's settings. Unless it is said below, a deep level stays put while those edges move, so its depth changes by that edge's shift.", "With r²SCAN, VASP also relaxed the states that are stable or nearly so in a larger supercell, of 96 atoms whose images lie 13.5 Å apart, and corrected them likewise. That changed their energies by +0.02 eV at 0. The results include those changes, while the structures and any other state's energy are the first cell's. Counting from the valence-band top, the first cell alone gave no level in the gap.", "The defect is neutral at every Fermi level, with no level in the gap.", "At a charge of 0, it has 4 S at 2.59 Å, where In had 4 S at 2.49 Å.", "Another form of this crystal is 1 meV per atom lower, so this one may be unstable to a distortion that this supercell can't hold."]}, "run_times": {"this_property": ["Our DFT code, r²SCAN single point (4 atoms, 96 k-points): 11 s on 4 vCPUs (AMD EPYC 7R43).", "Our DFT code, HSE06 single point with band energies (4 atoms, 245 k-points, bands at 4 k-points): 37 s on 16 vCPUs (AMD EPYC).", "Our DFT code, r²SCAN single point with band energies (4 atoms, 216 k-points, bands at 4 k-points): 7 s on 4 vCPUs (AMD EPYC).", "Our DFT code, r²SCAN DFPT Γ-point phonons, permittivity and Born charges with their ground state (4 atoms, 490 k-points, 5,415-point k-mesh for the density and further k-points of its own for the field's response): 2.0 min on 4 vCPUs (Intel Xeon Platinum 8488C).", "pydefect, finite-size charge corrections, 12 runs: 2 to 3 s each on 4 vCPUs (Intel Xeon), summing to 27 s.", "Its runs, timed or not, include those on the perfect crystal, and any on an element, but not those behind its hull of competing phases."]}}